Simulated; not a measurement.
{"fragment": "SiHCl3", "formula": "SiHCl3", "covered_by": "F*, 18 in the cell, or 14.5 a nm²", "face": "tetragonal WSi₂(112)", "about": "Part of a network of reactions for the thermal atomic layer deposition of WSi2 on itself. The slab was cut from the crystal at rev-vdW-DF2's lattice (a = 3.226, c = 7.858 Å), and is 8.4 Å thick, with its lowest 57% of atoms held and Si outermost. In rev-vdW-DF2 it had the lowest surface energy of 19 endings of 9 low-index faces that aren't polar, each in its smallest cell, at chemical potentials midway between those of the film's equilibria with its two neighbouring solids. In rev-vdW-DF2's tests of this slab with Cl, CO and an adatom, a finer k-mesh than the energies' moved an energy of adsorption by up to 0.005 eV (0.3%), a wider cell (where the site was the same) by 0.04 eV (2.4%), and more held layers by 0.09 eV (5.5%), where the percentages are of those energies' mean size. Its outer atoms shift off their symmetric places, in patterns that lie within 0.02 eV a cell of one another. The film is taken to be this form of the crystal, though it may grow in another, or be amorphous.", "method": "Plane-wave PAW DFT in our DFT code. rev-vdW-DF2 made the structures and vibrations, from starts that learned potentials proposed, and r²SCAN+rVV10, optB88-vdW and RPBE are single points on those structures. optB88-vdW is close kin to rev-vdW-DF2, so their agreement shows little. RPBE has no dispersion, so it binds large fragments too weakly, to the slab and to each other. A star marks what is adsorbed. Energies are electronic, with no zero-point energy unless they say so. PET-MAD ran with D3 dispersion. The slab is W24Si60, with its lowest 48 atoms held, in a cell of 1.24 nm² by 27.5 Å, with a dipole correction. Its k-mesh is 2×2 shifted for structures and 3×3 for energies, which are extrapolated from a Gaussian smearing of 0.2 eV. Each energy had a search for lower electronic states. rev-vdW-DF2's also tested for a magnet, and the other methods have spin only where it found one. In a bond or a structure the slab's atoms are marked (s) and the layer's (l), and z is from the slab's highest atom under the layer alone. Atoms count as bonded within 1.22 times the sum of their covalent radii plus 0.1 Å, and hollows of different stacking aren't told apart. Wavenumbers are with the slab held still, so by the reduced mass the stretch of a bond to one of its atoms is too low, by up to about half where that atom is much the lighter. The layer is held still too, so the stretch of a heavy atom's bond to one of its light atoms can be several times too low. The layer's copies are spectators, and whatever the equation names is added to them. Every structure has that same count, which stay whole on the slab but are arranged anew, and its energy is taken against the layer alone, as its own search arranged it, which needn't be the lowest way. What is added can squeeze the spectators into the rest of a small cell, which can cost more than on a wide face at this coverage. Only a metal atom that is added, bare or in a complex, may bond to spectators, and not if one of its ligands is their like. Any other bond to one counts as another species, and so as another step. Whether such a layer would form, or last at a process's temperature, isn't tested here.", "the_layer_alone_in_rev-vdW-DF2": {"copies_by_their_bonds": {"F to 1 Si": 12, "F to 1 Si and 1 W": 4, "F to 2 Si": 2}, "it_rebuilds_the_face": "It moves atoms of the slab by up to about 1.5 Å."}, "known_errors": ["Against 9 binding energies of H, O and small molecules on Ru, Rh and Ir, derived from measurements, the mean absolute error was 0.33 eV (29% of the mean size) in rev-vdW-DF2, 0.49 (43%) in r²SCAN+rVV10, 0.33 (29%) in optB88-vdW and 0.29 (25%) in RPBE. In rev-vdW-DF2, all of them were too strong. RPBE's error is mostly that of NH₃ and two alkanes, which it binds too weakly or not at all. In rev-vdW-DF2, 7 differences between them of over 0.2 eV (0.61 on average) were 25% off, and 100% had the right sign. So rev-vdW-DF2 missed our pass mark (0.2 eV and 25%, with differences under 50% off and 85% right in sign). Trends between faces are barely tested. No measured case had a halogen, a precursor or a large ligand, or was on Mo or a compound.", "That check is of clean faces. Among spectators only two values were checked, water's binding among O on Ru and CO's barrier to burning among O on Rh (with 0.44 of a layer, against the measured 0.5), and the mean absolute error was 0.18 eV (20% of the mean size) in rev-vdW-DF2, 0.33 (37%) in r²SCAN+rVV10, 0.18 (21%) in optB88-vdW and 0.27 (30%) in RPBE. These are too few for a pass.", "A lower arrangement may exist. A fragment that is no step's reactant has seldom had such a start.", "Of 161 random states and tops on covered faces, a search twice as long from another seed found one lower by over 0.1 eV for 29 (18%), by 1.12 eV at most, and only a higher one for 25. It found one for 1 of the 2 that had none.", "In 14 random cases with no spin in the narrower cells, VASP's r²SCAN+rVV10 gave the saddles' heights over their two ends within 0.008 eV of this program's on average (1.0% of their mean size), and 0.04 eV at worst."], "search": "The learned potential PET-MAD relaxed 112 starts, and then 160 changes to the lowest. The starts brought the free molecule down onto the layer or into a hole in it, or took its poses from the clean face, so a lower form may lie behind a barrier. Some were set aside, as one of the slab's atoms left its site (10 starts). Another learned potential relaxed the lowest again. DFT relaxed 6 of the proposed structures. The given state is from one that was taken from the path of a step.", "reaction": "SiHCl3(g) → SiHCl3*", "its_energy_eV": {"covered": {"rev-vdW-DF2": -0.39, "r²SCAN+rVV10": -0.44, "optB88-vdW": -0.56, "RPBE": 0.26, "range": "0.82 eV, 199% of their mean size (0.17 eV without RPBE)", "signs": "differ, but only by RPBE's"}, "clean": {"rev-vdW-DF2": -0.4, "r²SCAN+rVV10": -0.41, "optB88-vdW": -0.5, "RPBE": 0.22}}, "rise_from_the_clean_face_eV": {"rev-vdW-DF2": 0.01, "r²SCAN+rVV10": -0.02, "optB88-vdW": -0.05, "RPBE": 0.04, "range": "0.09 eV, of values near zero (0.06 eV without RPBE)", "signs": "differ, but only by RPBE's"}, "in_rev-vdW-DF2": {"bonded": "it lies clear of the slab", "bonded_on_the_clean_face": "no bond to the slab", "bonds_to_the_slab_Å": "none, and the nearest contact is 2.71 Å", "own_bonds_Å": {"Cl1–Si2": 2.04, "Si2–H3": 1.49, "Si2–Cl4": 2.04, "Si2–Cl5": 2.03}, "bader_charge_e": 0.04, "bader_charges_e": {"Cl1": -0.72, "Si2": 2.81, "H3": -0.62, "Cl4": -0.71, "Cl5": -0.71}, "work_function_eV": {"the_layer_alone": 6.46, "with_it": 6.48}, "wavenumbers_cm-1": "11 30 35 39 49 55 165 169 243 469 572 582 767 795 2148", "to_the_nearest_spectators_Å": ["Si2–F(l) 3.23", "Cl1–F(l) 3.27", "Cl5–F(l) 3.35"], "structure_Å": "Cl1 0.00 0.00 3.28; Si2 1.91 -0.10 2.57; H3 1.85 0.10 1.10; Cl4 2.70 -1.95 2.95; Cl5 3.05 1.35 3.43; F(l) 4.54 -0.16 0.70; F(l) -2.33 -0.79 1.14; F(l) 4.31 2.60 0.59"}, "notes_on_the_results": {"doubts": ["SiHCl3*, with the layer, moves an atom of the slab by about 1.41 Å, so it doesn't simply lie on the face as that was cut."]}, "run_times": ["a search for a fragment's layers with the learned potential PET-MAD (113 atoms): 4,293 s on 16 vCPUs (AMD EPYC).", "anneals by molecular dynamics, and relaxations with a learned potential, and not DFT (102 atoms): 101 s on one shared H100.", "relaxations with a learned potential, and not DFT, 2 runs (102 to 107 atoms): 2 s each on one shared H100.", "rev-vdW-DF2 relaxation of a slab in our DFT code, 11 runs (102 to 107 atoms): 67 to 592 s each on 16 vCPUs (AMD EPYC, Intel Xeon).", "rev-vdW-DF2 single point on a slab in our DFT code, with a search for lower electronic states, 6 runs (102 to 107 atoms): 28 to 446 s each on 16 vCPUs (AMD EPYC, Intel Xeon).", "a search for a fragment's poses with the learned potential PET-MAD (89 atoms): 519 s on 16 vCPUs (AMD EPYC).", "a search for a fragment's poses among spectators with the learned potential PET-MAD (107 atoms): 1,095 s on 16 vCPUs (AMD EPYC).", "r²SCAN+rVV10 single point on a slab in our DFT code, with a search for lower electronic states, 3 runs (102 to 107 atoms): 134 to 333 s each on 16 vCPUs (AMD EPYC, Intel Xeon).", "optB88-vdW single point on a slab in our DFT code, with a search for lower electronic states, 3 runs (102 to 107 atoms): 49 to 89 s each on 16 vCPUs (Intel Xeon).", "RPBE single point on a slab in our DFT code, with a search for lower electronic states, 3 runs (102 to 107 atoms): 51 to 84 s each on 16 vCPUs (Intel Xeon).", "rev-vdW-DF2 force constants of an adsorbate by finite differences in our DFT code (107 atoms): 702 s on 16 vCPUs (AMD EPYC)."]}